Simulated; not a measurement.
{"formula": "Ba8Bi5S", "space_group": "I-4", "property": "electric field gradients and quadrupole couplings", "method": {"name": "r²SCAN+rVV10", "program": "dft", "known_error": "In our tests on 74 crystals, 83 quadrupole couplings of various elements lay typically 10% from the measured ones, and within 25% four times in five, though small ones can be far off."}, "notes": ["The gradients are for atoms at rest. Vzz is the tensor's principal value of largest size. A coupling is the size of eQVzz/h, for the isotope's tabulated quadrupole moment Q (Stone, IAEA, INDC(NDS)-0833, 2021, and for Bi arXiv:2503.19488). A site's number counts its element's sites in the structure's order. The gradients are calculated with harder PAW data than usual, which can change the gradients at elements other than Bi by about a tenth.", "Spin–orbit coupling is left out, which can move the gradients at and beside Bi. In our tests it moved some heavy elements' by next to nothing, and Bi's in Bi₂Se₃ by over half."], "caution": "Some of these results are doubtful; see the notes after them.", "structure": {"cell": {"a": 10.419, "c": 10.521}, "sites": [["Ba", "8g", 0.0673, 0.1931, 0.2985], ["Ba", "8g", 0.0738, 0.3238, 0.9461], ["Bi", "2a", 0, 0, 0], ["Bi", "8g", 0.1248, 0.2499, 0.6236], ["S", "2c", 0, 0.5, 0.25]], "relaxed_in": "r²SCAN+rVV10", "starting_structure": "a calculated one from the Alexandria database"}, "values": {"sites": {"Ba1": {"Vzz_1e21_V_per_m2": 5.12, "asymmetry": 0.81, "isotope": "137Ba", "quadrupole_coupling_size_MHz": 29.2, "highest_NQR_line_MHz": 16.1}, "Ba2": {"Vzz_1e21_V_per_m2": -6.49, "asymmetry": 0.97, "isotope": "137Ba", "quadrupole_coupling_size_MHz": 37.0, "highest_NQR_line_MHz": 21.2}, "Bi1": {"Vzz_1e21_V_per_m2": 10.1, "asymmetry": 0.0, "Vzz_axis": "along c", "isotope": "209Bi", "quadrupole_coupling_size_MHz": 103, "highest_NQR_line_MHz": 17.1}, "Bi2": {"Vzz_1e21_V_per_m2": 12.7, "asymmetry": 0.78, "Vzz_axis": "at right angles to c", "isotope": "209Bi", "quadrupole_coupling_size_MHz": 129, "highest_NQR_line_MHz": 20.4}, "S": {"Vzz_1e21_V_per_m2": 2.07, "asymmetry": 0.0, "isotope": "33S", "quadrupole_coupling_size_MHz": 3.47, "highest_NQR_line_MHz": 1.73}}}, "ground_state": {"method": "r²SCAN+rVV10", "program": "dft", "energy_above_hull_meV_per_atom": 29, "magnetic_order": "none"}, "notes_on_the_results": {"notes": ["At Bi1, a coarser mesh of k-points changes the gradient by 8%.", "By Löwdin's projections, Bi1's p orbital along the axis of Vzz holds 1.28 electrons, and the two across it 1.28 each on average; Bi2's p orbital along the axis of Vzz holds 1.28 electrons, and the two across it 1.30 each on average. These counts move charge from anions to cations, so they compare only between sites with like neighbours, and to about 0.03 electron. In our tests an imbalance of under 0.2 electron followed the gradient poorly.", "At Ba1, Ba2 and S, a coarser mesh of k-points may change the gradient by up to a quarter, or by 0.04 × 10²¹ V/m² where it is small.", "Where the asymmetry is near 1, Vzz's sign and axis say little.", "The remaining notes are on the crystal's structure and ground state.", "The ground state's Fermi level lies about 0.3 eV below a gap of about 1.0 eV, with 1 hole between them for every 14 atoms.", "Spin–orbit coupling takes the ground state's density of states at the Fermi level from 0.62 to 0.34 per eV per atom. So large a change may come from a sharp peak, and is then unreliable."]}, "run_times": {"this_property": ["r²SCAN+rVV10 single point with electric field gradients, 2 runs (14 atoms, 800 eV cutoff): 65 s (192 k-points) and 1.8 min (7×7×7 k-mesh) on 16 vCPUs (AMD EPYC).", "r²SCAN+rVV10 single point (14 atoms, 192 k-points): 34 s on 16 vCPUs (AMD EPYC).", "Together these used 55 vCPU-minutes."]}}